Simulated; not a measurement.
{"formula": "CrRh4IrGa2", "space_group": "P4/mmm", "property": "Mössbauer parameters", "of": {"nucleus": "193Ir"}, "method": {"name": "r²SCAN", "program": "dft", "known_error": "These runs use the DFT code's usual PAW data, as the ground state did."}, "notes": ["The hyperfine field rests on the calculated magnetic order, leaves out its orbital and dipolar parts, which can be as large, and isn't given as a value. It has hardly been tested at this nucleus, and may be several times off.", "Spin–orbit coupling is left out, which can move the gradients at and beside Ir. In our tests it moved some heavy elements' by next to nothing, and Bi's in Bi₂Se₃ by over half.", "The gradients are those of the magnetic state, whose order, uneven filling of the orbitals or slight distortion can give a site a gradient or an asymmetry that the structure's symmetry forbids.", "The remaining notes are on the crystal's structure and ground state.", "r²SCAN puts the magnetic metals Cr, Fe and Co too low in energy beside many of their compounds, so one that has been made can seem unstable, most of all where that element is among its competing phases.", "r²SCAN can give a metal moments that are too large, or that the real one lacks, and can choose the wrong order."], "caution": "The crystal's structure or ground state is in some doubt; see the notes after the results.", "values": {"sites": {"Ir": {"isomer_shift_mm_per_s": 0.03, "quadrupole_splitting_mm_per_s": -1.7, "Vzz_1e21_V_per_m2": -11.0, "asymmetry": 0, "Vzz_axis": "along c", "contact_hyperfine_field_T": null}}}, "structure": {"cell": {"a": 3.886, "c": 7.244}, "sites": [["Cr", "1a", 0, 0, 0], ["Rh", "4i", 0, 0.5, 0.2431], ["Ir", "1d", 0.5, 0.5, 0.5], ["Ga", "1b", 0, 0, 0.5], ["Ga", "1c", 0.5, 0.5, 0]], "relaxed_in": "r²SCAN", "starting_structure": "a calculated one from the Open Quantum Materials Database"}, "ground_state": {"method": "r²SCAN", "program": "dft", "energy_above_hull_meV_per_atom": 70, "magnetic_order": "antiferromagnetic", "kind_of_order_is_decided_in_this_method": false}, "notes_on_the_results": {"notes": ["The parameters are for atoms at rest. Velocities are for the γ ray of 73 keV. The splitting has the sign of eQVzz, for the ground level's tabulated quadrupole moment Q of +751 mb (Stone, IAEA, INDC(NDS)-0833, 2021).", "At Ir the calculation gives a contact hyperfine field of zero.", "By Löwdin's projections in the DFT code, Ir's d orbitals hold 7.88 electrons, and dxy + dx²−y² − (dxz + dyz)/2 − dz² is −0.03, with z along the axis of Vzz. These counts move charge from anions to cations, so they compare only between sites with like neighbours, and to about 0.03 electron. A positive imbalance makes Vzz more positive, but uneven p orbitals, which aren't counted, often outweigh it.", "The isomer shift is against Ir metal, from the density at the nucleus by a straight line that is fitted to the measured shifts of 7 sites. So few sites make the known error itself unsure, and five of them are complex ions, which we calculated in salts of our own choice.", "The remaining notes are on the crystal's structure and ground state.", "The magnetic order is undecided, since the lowest states are too close to rank with confidence."]}, "run_times": {"this_property": ["r²SCAN single point with electric field gradients (16 atoms, 864 k-points, spin-polarised): 54 s on 16 vCPUs (Intel Xeon).", "r²SCAN single point with electric field gradients on a coarser k-mesh as a check (16 atoms, 392 k-points, spin-polarised): 92 s on 4 vCPUs (Intel Xeon).", "r²SCAN single point (16 atoms, 392 k-points, spin-polarised): 29 s on 16 vCPUs (Intel Xeon).", "Together these used 28 vCPU-minutes."]}}